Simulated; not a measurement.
{"formula": "MgCuSn2As4", "space_group": "I-4", "property": "plasma frequency and Fermi velocity", "method": {"name": "r²SCAN+rVV10", "program": "The DFT code and BoltzTraP2 26.3.1", "known_error": "In our tests on 28 metals, its plasma frequencies missed the measured ones by 13% in the median and were mostly too high, most of all in the magnets Fe and FeSn, at 1.7 and 2.6 times the measured."}, "notes": ["BoltzTraP2 interpolated the bands from 150 irreducible k-points. The sums over the Fermi surface are at 300 K, without spin–orbit coupling. The plasma frequency is Drude's, unscreened. All electrons are taken to have one mean free path λ, which isn't calculated. Correlations that make electrons heavier are left out."], "values": {"plasma_frequency_eV": 3.14, "rms_fermi_velocity_1e5_m_per_s": 4.82, "resistivity_times_mean_free_path_1e-16_ohm_m2": 25.1, "lowest_plasma_frequency_eV": 3.05, "highest_plasma_frequency_eV": 3.19, "resistivity_times_mean_free_path_along_best_axis_1e-16_ohm_m2": 24.4, "resistivity_times_mean_free_path_along_worst_axis_1e-16_ohm_m2": 26.7}, "structure": {"cell": {"a": 5.882, "c": 11.766}, "sites": [["Mg", "2a", 0, 0, 0], ["Cu", "2c", 0, 0.5, 0.25], ["Sn", "2b", 0, 0, 0.5], ["Sn", "2d", 0, 0.5, 0.75], ["As", "8g", 0.2289, 0.2675, 0.1327]], "relaxed_in": "r²SCAN+rVV10", "starting_structure": "a calculated one from the Open Quantum Materials Database"}, "ground_state": {"method": "r²SCAN+rVV10", "program": "dft", "energy_above_hull_meV_per_atom": 63, "magnetic_order": "none"}, "notes_on_the_results": {"notes": ["The plasma frequency is 3.19 eV in the ab plane and 3.05 along c, with a root mean square of 3.14. On their own k-mesh, these sums have 0.41 states per eV and atom at the Fermi level.", "The resistivity times λ is 24.4 × 10⁻¹⁶ Ω m² in the ab plane and 26.7 along c, with a harmonic mean of 25.1."]}, "run_times": {"this_property": ["r²SCAN+rVV10 single point with band energies, 3 runs (8 atoms, 245 k-points): from 12 s (bands at 67 k-points) to 24 s (bands at 320 k-points) on 16 vCPUs (AMD EPYC), summing to 51 s.", "BoltzTraP2, band interpolation and Boltzmann transport, 2 runs (8 atoms, 3 bands): 3 s (67 irreducible k-points) and 3 s (150 irreducible k-points) on 4 vCPUs (Intel Xeon).", "Together these used 14 vCPU-minutes."]}}